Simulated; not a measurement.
{"formula": "Zr2AgZn", "space_group": "P4/mmm", "property": "orbital make-up of the electronic states", "method": {"name": "r²SCAN, with Löwdin's projections of the states", "program": "our DFT code", "known_error": "In our tests on 61 crystals, our DFT code and VASP agreed within 0.05 eV on a centre and 1 point on a share nine times in ten, but another choice of orbitals often changes a share by 10 to 60% of itself, and typically moves a centre by 0.1 eV, or by 0.3 for an early metal's d and 0.7 for a metal's p."}, "notes": ["Our DFT code projects the states on free atoms' orbitals, made orthogonal by Löwdin's method, and our own script averages over energy, so counts and shares are approximate.", "A shell's centre is the mean energy of the middle 80% of its filled states, over all its element's atoms, and its marks are the means around their 10% and 90% points. Its count includes its share of the bonds, so a formally empty shell has one too.", "In our tests against measurement (in arXiv:1505.05245 and arXiv:2007.11150), r²SCAN put the d states of Zn and Cd 1.6 to 3.2 eV too high.", "Energies are from the Fermi level, and states are counted down to −12 eV, or −17 for Zr 4d and Zn 3d. A shell may have gaps between its marks, so its centre is a mean and needn't be a level. Weight in a distant band can pull a mark far out, and the centre too.", "Densities of states are of both spins, and are converged to about 5%, except beside narrow peaks and in dips. Those at the Fermi level are averaged over about 0.1 eV, so beside a steep edge they take in its tail.", "The rest of the states lies in shells that aren't named, such as most elements' outer s, or in no orbital, as between the atoms. Most metals' empty p shells aren't projected on, so their neighbours' counts and shares take in part of that weight."], "values": {"filled_shells": {"Zr 4d": {"electrons_per_atom": 3.4, "centre_eV": -1.5, "lower_mark_eV": -4.9, "upper_mark_eV": -0.2}, "Ag 4d": {"electrons_per_atom": 9.7, "centre_eV": -5.2, "lower_mark_eV": -5.8, "upper_mark_eV": -4.3}, "Zn 3d": {"electrons_per_atom": 9.9, "centre_eV": -7.03, "lower_mark_eV": -7.2, "upper_mark_eV": -6.8}}, "states_at_the_fermi_level_per_eV_per_atom": 0.81, "mean_states_per_eV_per_atom_in_ranges_from_the_fermi_level": {"−1.5 to 0 eV": 0.85, "−0.3 to 0 eV": 1.04, "0 to 0.3 eV": 0.8, "0 to 1.5 eV": 0.64}, "shares_at_the_fermi_level_percent": {"Zr 4d": 80, "Ag 4d": 3, "Zn 3d": 1, "the rest": 17}, "states_at_the_fermi_level_per_eV_per_atom_of_its_element": {"Zr 4d": 1.29, "Ag 4d": 0.083, "Zn 3d": 0.021}}, "structure": {"cell": {"a": 3.107, "c": 7.899}, "sites": [["Zr", "2g", 0, 0, 0.2638], ["Ag", "1c", 0.5, 0.5, 0], ["Zn", "1d", 0.5, 0.5, 0.5]], "relaxed_in": "r²SCAN", "starting_structure": "a calculated one from the Alexandria database"}, "ground_state": {"method": "r²SCAN", "program": "our DFT code", "energy_above_hull_meV_per_atom": 83, "magnetic_order": "none"}, "notes_on_the_results": {"notes": ["Within 1.5 eV of the Fermi level the density of states, per eV and atom and averaged over about 0.1 eV, is highest (1.34) at −0.30 eV. It stays above half of that from −1.13 to +0.68 eV. Within 1.5 eV of the Fermi level it is lowest (0.43) at the upper end of that range."]}, "run_times": {"this_property": ["Our DFT code, r²SCAN single point with density of states (4 atoms, 605 k-points, 3,969-point k-mesh for the density of states): 19 s on 4 vCPUs (AMD EPYC)."]}}